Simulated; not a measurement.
{"property": "capture of carriers at a defect's level", "host": "Hf₀.₅Zr₀.₅O₂ in hafnia's polar orthorhombic form, with Hf and Zr in alternate (001) planes", "formula": "HfZrO4", "space_group": "Pc", "defect": "Sc on a site of Hf next to Sr on a site of Hf", "symbol": "Sc_Hf–Sr_Hf", "level": "(-1/-2)", "series": ["Capture at the levels of Sc_Hf–Sr_Hf in Hf₀.₅Zr₀.₅O₂ in hafnia's polar orthorhombic form, with Hf and Zr in alternate (001) planes", "Capture at the (-1/-2) level of Sc_Hf in Hf₀.₅Zr₀.₅O₂ in hafnia's polar orthorhombic form, with Hf and Zr in alternate (001) planes, alone and with a neighbouring defect", "Capture at the (-1/-2) level of Sr_Hf in Hf₀.₅Zr₀.₅O₂ in hafnia's polar orthorhombic form, with Hf and Zr in alternate (001) planes, alone and with a neighbouring defect"], "method": "Every value is calculated by DFT, and not measured, in our plane-wave PAW DFT code. Each is under its method's name: the screened hybrid HSE06; DD-r²SCAN, which is r²SCAN with a share of 1/ε∞ = 0.205 of unscreened exact exchange; the middle-range hybrid HISS; or plain r²SCAN, whose gap is too narrow. The cell has 144 sites, on r²SCAN's lattice, with one mean-value k-point and smooth cutoffs centred on 510 eV (HSE06 and HISS) and 540 eV (DD-r²SCAN and r²SCAN). Each charge's start came from a search of many sites, shapes and spins in r²SCAN and HSE06, on an earlier build. HSE06 relaxed those starts. To find two states that a downhill path joins, one charge's structure is then given the other charge and relaxed. Each method relaxed both states at those spins, and followed each along the line through the minima, with closed shells kept unpolarised. Lower electronic states were searched for at both minima's structures, and not at the other points. The points take a looser SCF tolerance than the default, which moved a test's energy by under 0.2 meV. Where the carrier leaves its orbital on the defect, the difference of the two curves is extended as a straight line. Levels have Kumagai and Oba's correction (Phys. Rev. B 89, 195205), and count from that method's own band edges. The ions beyond the cell are added, as a second vibration that a point charge displaces, to the relaxation energies, Huang–Rhys factors, light, barriers and cross-sections. Cross-sections follow Alkauskas, Yan and Van de Walle (Phys. Rev. B 90, 075202), on each method's anharmonic curves. All take HSE06's electron–phonon coupling with the bands within 26 meV of the edge, uncorrected for the cell's charge, and a point charge's Sommerfeld factor at HSE06's harmonic mean mass. That analysis is by our own code. There is no spin–orbit coupling, dispersion term, vibrational entropy or narrowing of the gap by vibrations.", "lab_check": {"result": "This kind missed most of the marks that were set before it was compared with measurements. Only its levels passed. The figures are HSE06's, mostly for Si, Ge and GaN, and no gate oxide or silicon nitride was checked.", "levels": "Passed in HSE06 and DD-r²SCAN, and missed in the other two. 55 of 57 were found, and missed by 0.13 eV on average (10% of the gap), and by up to 0.67. DD-r²SCAN's missed by 0.13, HISS's by 0.18 and r²SCAN's by 0.28. Differences within a host missed by 0.14 eV, which is 90% of their mean size, though those over 0.2 eV had the right sign in 93% of pairs. The only three in oxides (Ga₂O₃ and ZnO) were all about 0.4 eV too shallow (34 to 71% of their depth). HSE06's gaps of GaN and AlN are 8% too narrow, and the other hybrids' 5 to 16% too wide. Oxides' gaps may be further off.", "relaxation_energies": "Missed. 20 were too large by 0.17 eV on average (53% of the measured mean), as an offset and not a factor, and the other hybrids' were larger still. In GaN about 0.07 eV of that comes from how the measured ones are defined. Changes within a host were good to 28%, and those over 0.1 eV had the right sign in 96% of pairs. Ten phonon energies were 37% too low, largely as they leave out the ions beyond the cell.", "light": "Missed. All 16 energies were too low, by 0.45 eV on average (17%; DD-r²SCAN's missed by 12% and HISS's by 11%) and by up to 1.3 in ZnO, though changes over 0.2 eV within a host all had the right sign. Ten widths in GaN were within 11% on average, but their order was unreliable.", "cross_sections": "Missed badly. 30 of 44 got a value. The 16 that release under three times their relaxation energy were off by a median factor of 10, and by up to 10⁵. The other 14 were off by a median factor of about 6,000, and by up to 10¹⁰ or more, nearly all too low, as were all 7 at attractive centres.", "barriers": "Missed. The cross-sections' own had a value for only 11, which missed by 0.02 eV on average, or as much as their size. Of the 16 classical barriers on the curves, 8 were under 0.1 eV, and the rest were 0.12 to 2.3 eV. So a high barrier or a small cross-section here doesn't show that the real capture is slow."}, "known_error": "A random sample, of 69 levels of 25 defects, was repeated in HSE06 in a cell about twice as large, at one k-point. In gaps over 2 eV the levels moved by 0.3% of the gap on average, the relaxation energies by 1.5% of their mean and the barriers by 5% of theirs. In narrower gaps those were 1.3%, 7% and 27%, the last mostly in a few cases. Cross-sections typically moved under twofold, but at worst by over 10⁵ (in Ge). By the later, fuller set of those repeats, about one in nine distances between the minima, and one in seven Huang–Rhys factors, moved by 10% or more. Searching 26 crossings in all coordinates changed their barriers by about 20% of their mean, and lowered 5 by over 0.1 eV. In a small cell, VASP's HSE06 repeated 172 sums of the two relaxation energies to 0.3% of their mean in the wider gaps, and to 0.5% in the narrower. In one more it ended in another electronic state, and was 55% higher. A barrier that rests on an extended curve is rough. Searching 61 defects again, with three times the random moves, found a lower state at 7 of their 183 stable charges (4%).", "definitions": "Q is the mass-weighted distance along the straight line from the higher charge's minimum (x = 0) to the lower's (x = 1). A charge's relaxation energy is its energy at the other's structure above its own minimum. Its phonon energy is from the cell's curvature along Q about that minimum, and its Huang–Rhys factor counts the phonons in its relaxation. A barrier on the curves is the least classical energy at which the two states meet, with the carrier at its band's edge. Tunnelling or a crossing off the line can make a real activation energy far lower, and a repulsive centre's field adds to it. Marcus's is (released − λ)²/4λ, for the mean relaxation energy λ, where the two are within twofold. A capture is inverted if it releases more than the final charge's relaxation energy. Light's energies are vertical ones, between the level and that band's edge. They're given where they lie in the gap and both charges keep the carrier on the defect, and don't show that it glows. A width is at half height, for a Gaussian. It takes one vibration along the line for all those in the cell, and so is narrower than they would give wherever soft and stiff ones both take part. A cross-section is for direct capture by many phonons alone, into one final structure, and is the coefficient over √(3kT/m), with the density-of-states mass. It leaves out capture through excited or hydrogen-like states, other vibrations, Auger capture and light, so a real one can be far larger. The carrier is taken to be in its band, though many oxides trap holes by themselves. A host's atom between the sites, with an empty site beside it, has sometimes just swung aside by about 1 Å, with its bonds whole. A small v is a vacancy.", "notes_with_values_in_HSE06_unless_they_name_another_method": ["In this host HSE06 traps a hole with no defect, about 0.35 eV from its band's edge. So a defect binds one only by as much as its level is deeper than that.", "Some of these results are doubtful; see the notes after them."], "band_gap_eV": {"HSE06": 5.62, "DD-r²SCAN": 6.33, "HISS": 6.49, "r²SCAN": 4.47}, "level_above_valence_band_eV": {"HSE06": 1.81, "DD-r²SCAN": 1.99, "HISS": 2.37, "r²SCAN": 0.81}, "distance_between_the_minima_u½Å": {"HSE06": 3.58, "DD-r²SCAN": 3.54, "HISS": 3.78, "r²SCAN": 3.48}, "longest_move_of_an_atom_Å": {"HSE06": 0.37, "DD-r²SCAN": 0.35, "HISS": 0.41, "r²SCAN": 0.33}, "part_of_each_relaxation_energy_from_ions_beyond_the_cell_eV": 0.29, "states": [{"charge": -1, "net_spin_μB": 0, "structure_in_HSE06": "One Sc lies 0.43 Å from a 7-fold site of Hf, with 8 O at 1.99 to 2.69 Å. One Sr lies 0.30 Å from a 7-fold site of Hf, with 8 O at 2.33 to 2.91 Å. Those two atoms are 3.64 Å apart. Of the host's other atoms, these have drawn together: O–O from 2.54 to 1.45 Å.", "relaxation_is_a_rough_one_from_an_extended_curve_in": "r²SCAN", "relaxation_energy_eV": {"HSE06": 2.44, "DD-r²SCAN": 2.51, "HISS": 3.13, "r²SCAN": 1.64}, "phonon_energy_meV": {"HSE06": 64, "DD-r²SCAN": 66, "HISS": 67, "r²SCAN": 61}, "Huang_Rhys_factor": {"HSE06": 37.0, "DD-r²SCAN": 37.0, "HISS": 46.0, "r²SCAN": 26.0}}, {"charge": -2, "net_spin_μB": 1, "structure_in_HSE06": "One Sc lies on a 7-fold site of Hf, with 7 O at 2.05 to 2.31 Å. One Sr lies on a 7-fold site of Hf, with 8 O at 2.33 to 3.04 Å. Those two atoms are 3.69 Å apart.", "relaxation_is_a_rough_one_from_an_extended_curve_in": "HSE06, HISS and r²SCAN", "relaxation_energy_eV": {"HSE06": 4.08, "DD-r²SCAN": 4.15, "HISS": 4.52, "r²SCAN": 3.67}, "phonon_energy_meV": {"HSE06": 40, "DD-r²SCAN": 41, "HISS": 39, "r²SCAN": 38}, "Huang_Rhys_factor": {"HSE06": 97.0, "DD-r²SCAN": 99.0, "HISS": 110.0, "r²SCAN": 92.0}}], "electron_capture": {"reaction": "Sc_Hf–Sr_Hf(-1) + e⁻ → Sc_Hf–Sr_Hf(-2)", "centre": "repulsive", "energy_released_eV": {"HSE06": 3.81, "DD-r²SCAN": 4.34, "HISS": 4.12, "r²SCAN": 3.66}, "barrier_rests_on_an_extended_curve_in": "HSE06, DD-r²SCAN, HISS and r²SCAN", "barrier_on_the_curves_eV": {"HSE06": 0.01, "DD-r²SCAN": "0.0 to 0.1, by where the extension begins", "HISS": 0.01, "r²SCAN": "0.0 to 0.2, by where the extension begins"}, "Marcus's_barrier_eV": {"HSE06": 0.02, "DD-r²SCAN": 0.08, "HISS": 0.01}, "emitted_light_eV": {"DD-r²SCAN": 0.19}, "no_cross_section": "No usable electron–phonon coupling was obtained."}, "hole_capture": {"reaction": "Sc_Hf–Sr_Hf(-2) + h⁺ → Sc_Hf–Sr_Hf(-1)", "centre": "attractive", "energy_released_eV": {"HSE06": 1.81, "DD-r²SCAN": 1.99, "HISS": 2.37, "r²SCAN": 0.81}, "barrier_on_the_curves_eV": {"DD-r²SCAN": 0.08}, "Marcus's_barrier_eV": {"HSE06": 0.16, "DD-r²SCAN": 0.14, "HISS": 0.14}, "absorbed_light_that_frees_the_carrier_eV": {"DD-r²SCAN": 6.14}, "no_cross_section": "No usable electron–phonon coupling was obtained."}, "agreement_between_methods": {"the_level_lies": {"in the gap's lower half": "HSE06, DD-r²SCAN, HISS and r²SCAN"}, "the_lower_barrier_on_the_curves_is": {"the electron's": "HSE06 and HISS"}, "the_electron's_capture_is": {"not inverted": "HSE06, HISS and r²SCAN", "inverted": "DD-r²SCAN"}, "the_hole's_capture_is": {"not inverted": "HSE06, DD-r²SCAN, HISS and r²SCAN"}, "range_of_λ_among_the_hybrids_as_percent_of_its_mean": 16}, "atoms_in_HSE06": {"orbital_that_takes_the_carrier": "By Löwdin's projections at x = 0.5 and one k-point, which can make like atoms differ, it has 45% on O4 (mostly p) and 40% on O10 (mostly p), and 2% on the half of the atoms that is furthest from the defect.", "bonds_and_near_distances_that_change_most_Å_from_-1_to_-2": ["O4–O10 1.451 → 2.080", "O13–Sc1 2.688 → 3.103", "Zr1–O10 2.402 → 2.146", "O4–Sr1 2.576 → 2.335", "Hf1–O4 2.927 → 3.109", "O3–Sr1 2.910 → 3.044"], "columns": "atom | place at x = 0, in Å from the defect's middle | move to x = 1, in Å | moments at x = 0 and 1, in μB | Bader charges likewise", "nearest_atoms": ["Sc1 | -1.39 -1.17 0.12 | 0.19 -0.13 -0.15 | 0.00 0.00 | 2.16 2.18", "Sr1 | 1.39 1.17 -0.12 | 0.06 0.09 0.01 | 0.00 0.04 | 1.62 1.60", "O1 | -2.55 -2.36 1.23 | 0.04 0.04 -0.04 | 0.00 0.00 | -1.38 -1.39", "O2 | -1.92 0.47 -0.88 | -0.02 -0.04 0.02 | 0.00 0.00 | -1.38 -1.39", "O3 | -0.45 -0.20 1.67 | -0.05 -0.04 0.01 | 0.00 0.00 | -1.38 -1.38", "O4 | 0.43 -1.08 -0.93 | 0.17 0.32 0.02 | 0.00 0.57 | -0.74 -1.00", "O5 | -2.70 -2.31 -1.38 | 0.01 -0.01 -0.02 | 0.00 0.00 | -1.39 -1.39", "O6 | 0.04 2.52 1.22 | 0.00 0.01 0.02 | 0.00 0.00 | -1.37 -1.37", "O7 | 3.37 0.24 -1.04 | 0.06 0.04 0.03 | 0.00 0.00 | -1.37 -1.36", "O8 | 2.17 0.32 1.99 | -0.02 0.04 0.03 | 0.00 0.00 | -1.35 -1.35", "O9 | 0.13 -2.71 1.19 | 0.00 0.01 -0.03 | 0.00 0.00 | -1.39 -1.39", "O10 | 0.10 -2.44 -1.32 | -0.06 -0.26 -0.09 | 0.00 0.33 | -0.78 -1.19", "O11 | -0.14 2.50 -1.49 | 0.00 0.01 0.01 | 0.00 0.00 | -1.38 -1.38", "O12 | 2.73 2.85 -1.47 | 0.01 0.04 0.00 | 0.00 0.00 | -1.39 -1.39", "O13 | -3.09 0.31 1.58 | -0.07 0.08 0.09 | 0.00 0.00 | -1.39 -1.38", "Zr1 | -1.47 -3.67 -2.66 | 0.04 0.02 0.00 | 0.00 0.02 | 2.72 2.73", "Hf1 | 1.59 -3.62 -0.07 | -0.04 0.02 -0.06 | 0.00 0.00 | 2.77 2.78"]}, "curves_in_HSE06": {"columns": "x | Q in u½Å | the cell's energy in eV above its own minimum, of Sc_Hf–Sr_Hf(-1) | of Sc_Hf–Sr_Hf(-2). Brackets mark a point that the curve leaves out, as one charge's electrons are changing their state there or before it, and a dash one that wasn't obtained.", "points": ["-0.50 | -1.79 | 2.662 | –", "-0.39 | -1.41 | 1.449 | –", "-0.28 | -1.00 | 0.632 | –", "-0.18 | -0.65 | 0.243 | (4.200)", "0.00 | 0.00 | 0.000 | (3.702)", "0.25 | 0.89 | 0.299 | 1.998", "0.50 | 1.79 | 0.945 | 0.782", "0.75 | 2.68 | 1.640 | 0.173", "1.00 | 3.58 | 2.153 | 0.000", "1.22 | 4.36 | (2.449) | 0.109", "1.52 | 5.45 | (2.775) | 0.554", "1.87 | 6.69 | – | 1.362", "2.23 | 7.99 | – | 2.741"]}, "host_crystal": {"primitive_cell_Å": ["0.0000 5.0511 0.0000", "-0.0077 0.0000 5.0781", "5.2654 0.0000 -0.0080"], "supercell_matrix": [[-2, 1, -1], [1, -2, -1], [-1, -2, 1]], "nearest_image_Å": 12.5, "means_over_directions_in_r²SCAN": {"optical_permittivity": 4.88, "static_permittivity": 23.6, "mean_longitudinal_optical_phonon_meV": 83}, "masses_of_one_band_and_valley_in_HSE06": {"electron": {"density_of_states": 1.8, "harmonic_mean": 1.8}, "hole": {"density_of_states": 2.5, "harmonic_mean": 1.7}}}, "notes_on_the_results": {"notes_with_values_in_HSE06_unless_they_name_another_method": ["At the other charge's structure Sc_Hf–Sr_Hf(-1) has a lower electronic state than the one whose values are given: by 0.52 eV in HSE06 (net spin 2 μB), 0.66 eV in DD-r²SCAN (net spin 0 μB) and 0.78 eV in HISS (net spin 2 μB).", "Sc_Hf–Sr_Hf(-2) is never the lowest charge (a negative U), by at least 0.20 eV: -1 and -3 are equal at 1.61 eV from the valence band's edge.", "In DD-r²SCAN the carrier changes its orbital on the defect between the minima. The curves keep to one orbital, so barriers beyond that change are less sure."]}, "run_times": ["HSE06 relaxation and search for lower electronic states in our DFT code, 3 runs (144 atoms): 30 to 54 s each on one H100.", "HSE06 in our DFT code: both charges' relaxations, the points of both curves, and the searches for lower electronic states (144 atoms): 276 s on one H100.", "HSE06 relaxation of the perfect supercell, and band edges in the primitive cell, in our DFT code (144 atoms): 24 s on one H200.", "HSE06 electron–phonon couplings with the band edges in our DFT code (144 atoms): 62 s on one H100.", "DD-r²SCAN in our DFT code: both charges' relaxations, the points of both curves, and the searches for lower electronic states (144 atoms): 323 s on one H100.", "DD-r²SCAN relaxation of the perfect supercell, and band edges in the primitive cell, in our DFT code (144 atoms): 24 s on one H200.", "HISS in our DFT code: both charges' relaxations, the points of both curves, and the searches for lower electronic states (144 atoms): 461 s on one H100.", "HISS relaxation of the perfect supercell, and band edges in the primitive cell, in our DFT code (144 atoms): 34 s on one H200.", "r²SCAN in our DFT code: both charges' relaxations, the points of both curves, and the searches for lower electronic states (144 atoms): 899 s on 32 vCPUs (Intel Xeon 6975P-C).", "r²SCAN relaxation of the perfect supercell, and band edges in the primitive cell, in our DFT code (144 atoms): 17 s on 32 vCPUs (AMD EPYC)."]}